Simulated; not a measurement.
{"formula": "Ti2TaAlC2", "space_group": "P6_3/mmc", "property": "relaxed structure and formation energy", "method": {"name": "r²SCAN", "program": "dft", "known_error": "On alloys and other crystals with few anions or none in our tests, it missed measured formation enthalpies by 0.05 eV per atom and volumes by 1.5% on average. Its competing phases and elements may have used any of our builds. Put on one zero, their energies agreed within 0.13 meV per atom in nine of ten, but about one magnetic run in fifty ended in another state."}, "notes": ["A learned potential took the relaxation's first steps, and DFT finished it. No distortion of lower symmetry was looked for, except any that an order of spins or orbitals brings, so the crystal may be unstable against one.", "The values with spin–orbit coupling rest on a further run, with no atom moved. All the others leave it out.", "The hull is built from a list of measured and predicted phases of these elements, in the same method. Most of those were relaxed by a learned potential and then loosely by DFT, which in a few left the potential's cell as it was.", "In our tests the cohesive energies of 22 transition metals missed by 0.4 eV per atom on average, and a compound carries its elements' errors in proportion.", "The states at the Fermi level are averaged over about 0.1 eV.", "The formation energy is relative to ω-Ti (lower in r²SCAN than its usual form), bcc Ta, fcc Al and graphite.", "Our list of phases has no other structure of this formula, so none was compared."], "structure": {"cell": {"a": 3.102, "c": 18.639}, "sites": [["Ti", "4f", "1/3", "2/3", 0.1298], ["Ta", "2a", 0, 0, 0], ["Al", "2b", 0, 0, 0.25], ["C", "4f", "1/3", "2/3", 0.5716]], "relaxed_in": "r²SCAN", "before_relaxation": {"source": "a calculated one from the Open Quantum Materials Database", "space_group": "P6_3/mmc", "cell": {"a": 3.116, "c": 18.611}, "sites": [["Ti", "4f", "1/3", "2/3", 0.1302], ["Ta", "2a", 0, 0, 0], ["Al", "2b", 0, 0, 0.25], ["C", "4f", "1/3", "2/3", 0.5716]]}}, "values": {"formation_energy_eV_per_atom": -0.839, "energy_above_hull_meV_per_atom": 0, "cohesive_energy_eV_per_atom": 6.86, "band_gap_eV": 0.0, "states_at_fermi_level_per_eV_per_atom": 0.38, "unenhanced_sommerfeld_coefficient_mJ_per_K2_per_mol_of_atoms": 0.9, "density_g_per_cm3": 7.01, "volume_Å3_per_atom": 12.94, "magnetic_order": "none", "formation_energy_with_spin_orbit_eV_per_atom": -0.838, "band_gap_with_spin_orbit_eV": 0.0, "states_at_fermi_level_with_spin_orbit_per_eV_per_atom": 0.37, "dimensions_of_bonding": 3, "is_polar": false, "nearest_neighbours_Å": {"Ti–C": 2.09, "Ta–C": 2.23, "Ti–Al": 2.87}, "neighbours": {"Ti": "3 C at 2.09 Å, 3 Al at 2.87 Å, 3 Ta at 3.01 Å and 6 Ti at 3.10 Å", "Ta": "6 C at 2.23 Å, 6 Ti at 3.01 Å and 6 Ta at 3.10 Å [TaC₆ octahedron]", "Al": "6 Ti at 2.87 Å and 6 Al at 3.10 Å [anticuboctahedron]", "C": "3 Ti at 2.09 Å and 3 Ta at 2.23 Å [CTi₃Ta₃ octahedron, angles 88 to 96°]"}, "lowest_mixture_of_other_formulas": [{"formula": "Ti3AlC2", "space_group": "P6_3/mmc", "share_of_atoms": 0.5, "formation_energy_eV_per_atom": -0.883, "structure_is_from": "the Materials Project"}, {"formula": "TiTa2AlC2", "space_group": "P6_3/mmc", "share_of_atoms": 0.5, "formation_energy_eV_per_atom": -0.77, "structure_is_from": "OQMD"}], "energy_above_that_mixture_meV_per_atom": -13}, "notes_on_the_results": {"notes": ["Through its 3 C, Ti shares edges with 3 Ta, and corners with 6 Ti (Ti–C–Ti 96°) and 3 Ta. Through its 6 C, Ta shares edges with 6 Ti and 6 Ta, and corners with 6 Ti. That count leaves out Al.", "The relaxed crystal is itself among the listed phases, one from OQMD.", "No lower state came from starting with parallel spins."]}, "run_times": {"relaxation_and_ground_state": ["The learned potential PET-MAD, first guess at the structure, which DFT may not use (12 atoms): 13 s on 4 vCPUs (Intel Xeon).", "r²SCAN single point, 5 runs (12 atoms): from 8 s (242 k-points, light settings) to 14 s (242 k-points, spin-polarised, light settings) on 4 vCPUs (AMD EPYC), summing to 63 s.", "r²SCAN relaxation (12 atoms, 288 k-points, 5 steps): 8 s on 16 vCPUs (AMD EPYC).", "r²SCAN single point with band energies (12 atoms, 507 k-points, bands at 153 k-points): 8 s on 16 vCPUs (AMD EPYC).", "r²SCAN single point with density of states (12 atoms, 200 k-points, 1,600-point k-mesh for the density of states): 15 s on 4 vCPUs (AMD EPYC).", "r²SCAN+SOC single point with density of states (12 atoms, 200 k-points, 1,600-point k-mesh for the density of states): 19 s on 16 vCPUs (AMD EPYC).", "Together these used 15 vCPU-minutes."]}}